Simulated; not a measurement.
{"formula": "KAgMgCl4", "space_group": "P2_1/m", "property": "relaxed structure and formation energy", "method": {"name": "r²SCAN+rVV10", "program": "dft"}, "notes": ["The hull is built from a list of measured and predicted phases of these elements, in the same method. Most of those were relaxed by a learned potential and then loosely by DFT, which in a few left the potential's cell as it was.", "In our tests the cohesive energies of 22 transition metals missed by 0.4 eV per atom on average, and a compound carries its elements' errors in proportion.", "A label such as Cl1 counts that element's sites, in the structure's order.", "The formation energy is relative to bcc K, fcc Ag, hcp Mg and Cl₂ molecules.", "Our list of phases has no other structure of this formula, so none was compared.", "r²SCAN+rVV10 puts Cu's and Ag's filled d levels too high, so such a compound's gap is typically 1 to 2 eV too narrow, and can close."], "structure": {"cell": {"a": 6.488, "b": 6.881, "c": 8.281, "beta": 105.14}, "sites": [["K", "2e", 0.2342, 0.25, 0.0521], ["Ag", "2e", 0.2127, 0.25, 0.5554], ["Mg", "2e", 0.7644, 0.25, 0.6672], ["Cl", "2e", 0.5194, 0.25, 0.4086], ["Cl", "2e", 0.5972, 0.25, 0.8809], ["Cl", "4f", 0.0175, -0.002, 0.7209]], "relaxed_in": "r²SCAN+rVV10", "before_relaxation": {"source": "a calculated one from the Alexandria database", "space_group": "P2_1/m", "cell": {"a": 6.671, "b": 7.273, "c": 8.488, "beta": 103.89}, "sites": [["K", "2e", 0.2418, 0.25, 0.0542], ["Ag", "2e", 0.1694, 0.25, 0.5307], ["Mg", "2e", 0.752, 0.25, 0.6771], ["Cl", "2e", 0.5065, 0.25, 0.4293], ["Cl", "2e", 0.6239, 0.25, 0.9074], ["Cl", "4f", 0.004, 0.0102, 0.7166]]}}, "values": {"formation_energy_eV_per_atom": -1.741, "energy_above_hull_meV_per_atom": 88, "cohesive_energy_eV_per_atom": 3.34, "band_gap_eV": 3.79, "gap_is_direct": false, "least_direct_gap_eV": 3.82, "density_g_per_cm3": 2.91, "volume_Å3_per_atom": 25.49, "magnetic_order": "none", "dimensions_of_bonding": 3, "is_polar": false, "nearest_neighbours_Å": {"Mg–Cl": 2.31, "Ag–Cl": 2.59, "K–Cl": 3.05}, "neighbours": {"K": "8 Cl at 3.05 to 3.61 Å [1 more Cl at 4.00 Å]", "Ag": "6 Cl at 2.59 to 3.16 Å [AgCl₆ trigonal prism]", "Mg": "4 Cl (2 at 2.31 and 2 at 2.35 Å) [MgCl₄ tetrahedron, angles 95 to 117°]", "Cl1": "1 Mg at 2.31 Å, 1 Ag at 2.59 Å and 1 K at 3.05 Å", "Cl2": "1 Mg at 2.31 Å, 3 K (1 at 3.05 and 2 at 3.61 Å) and 1 Ag at 3.16 Å", "Cl3": "1 Mg at 2.35 Å, 2 Ag at 2.72 and 2.93 Å and 2 K at 3.24 and 3.27 Å"}, "shortest_distances_of_other_pairs_Å": {"Ag–Mg": 3.27, "K–Mg": 3.79}, "lowest_mixture_of_other_formulas": [{"formula": "KMgCl3", "space_group": "Pnma", "share_of_atoms": 0.714, "formation_energy_eV_per_atom": -2.292, "structure_is_from": "Alexandria"}, {"formula": "AgCl", "space_group": "Fm-3m", "share_of_atoms": 0.286, "formation_energy_eV_per_atom": -0.673, "structure_is_from": "the Materials Project"}], "energy_above_that_mixture_meV_per_atom": 88}, "notes_on_the_results": {"notes": ["DFT reaches this structure both by itself and after a learned potential has taken the relaxation's first steps. No distortion of lower symmetry was looked for, except any that an order of spins or orbitals brings, so the crystal may be unstable against one.", "Through its 6 Cl, Ag shares edges with 2 Ag and 2 Mg, and corners with 2 Mg. Through its 4 Cl, Mg shares edges with 2 Ag, and corners with 2 Ag. That count leaves out K.", "No moments survive from a start with parallel spins.", "The band gap is indirect, from the zone-boundary point k = (0, 0, 0.5) to Γ. The least direct gap lies at Γ. Here k is in the reciprocal axes of the conventional cell."], "on_the_method": {"known_error": "On compounds with a large volume per atom in our tests, it missed measured formation enthalpies by 0.06 eV per atom and volumes by 1.7% on average. Its competing phases and elements may have used any of our builds. Put on one zero, their energies agreed within 0.13 meV per atom in nine of ten, but about one magnetic run in fifty ended in another state."}}, "run_times": {"relaxation_and_ground_state": ["The learned potential PET-MAD, first guess at the structure, which DFT may not use (14 atoms): 11 s on 4 vCPUs (AMD EPYC).", "r²SCAN+rVV10 single point, 2 runs (14 atoms, 24 k-points, spin-polarised): 23 s each on 4 vCPUs (Intel Xeon).", "r²SCAN+rVV10 single point (14 atoms, 120 k-points): 5 s on 16 vCPUs (AMD EPYC).", "r²SCAN+rVV10 relaxation, 2 runs (14 atoms, 6 steps): 13 s (24 k-points) and 13 s (3×3×3 k-mesh) on 16 vCPUs (Intel Xeon).", "r²SCAN+rVV10 single point with band energies, 2 runs (14 atoms, 30 k-points): 11 s (bands at 36 k-points) and 15 s (bands at 85 k-points) on 16 vCPUs (Intel Xeon).", "Together these used 19 vCPU-minutes."]}}